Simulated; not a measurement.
{"formula": "C11H16Cl2N2OPdS", "space_group": "P-1", "property": "Bader charges", "method": {"name": "r²SCAN+rVV10, with Bader's analysis of the density", "program": "our DFT code", "known_error": "In our tests on over 100 crystals, our DFT code's and VASP's mean charges of an element differed by 0.01 e in the median, and by about 0.3 e at most, in perchlorates, where our DFT code's match a calculation with all the electrons."}, "notes": ["Sites are numbered by element in the order of the structure's list, and are given only where an element's atoms differ by 0.05 e or more.", "A Bader charge is not an oxidation state: in a salt it's usually smaller, and in an alloy it also counts how the atoms share the space.", "Our own script averages the atoms' charges, and gives any maximum of the density on a bond between two like atoms of a non-metal or metalloid to those atoms.", "The remaining notes are on the crystal's structure and ground state.", "In a crystal of molecules, the gap in r²SCAN+rVV10 was typically 35 to 45% narrower than by G₀W₀ in our tests."], "structure": {"cell": {"a": 8.222, "b": 9.41, "c": 10.387, "alpha": 110.44, "beta": 111.89, "gamma": 97.25}, "sites": [["N", "2i", 0.0754, 0.1857, 0.1363], ["N", "2i", 0.2617, 0.3743, 0.617], ["H", "2i", 0.1238, 0.2681, -0.0094], ["H", "2i", 0.2037, 0.7725, 0.1718], ["H", "2i", 0.2142, 0.5776, 0.7447], ["H", "2i", 0.2297, 0.5767, 0.5785], ["H", "2i", 0.2843, 0.3572, 0.8177], ["H", "2i", 0.273, 0.3809, 0.4218], ["H", "2i", 0.3066, 0.1179, 0.3108], ["H", "2i", 0.3273, 0.0841, 0.4733], ["H", "2i", 0.3322, 0.9449, 0.8757], ["H", "2i", 0.3541, 0.2126, 0.7057], ["H", "2i", 0.3577, 0.5781, 0.2117], ["H", "2i", 0.4401, 0.8805, 0.1038], ["H", "2i", 0.3837, 0.5806, 0.0503], ["H", "2i", 0.4799, 0.3696, 0.5517], ["H", "2i", 0.4275, 0.3754, 0.2858], ["H", "2i", 0.5012, 0.7701, 0.8224], ["Pd", "2i", 0.0177, 0.7538, 0.4835], ["C", "2i", 0.0175, 0.2201, 0.0151], ["C", "2i", 0.0503, 0.8716, 0.83], ["C", "2i", 0.166, 0.8026, 0.075], ["C", "2i", 0.2379, 0.899, 0.9117], ["C", "2i", 0.2711, 0.1482, 0.4061], ["C", "2i", 0.2891, 0.5492, 0.6767], ["C", "2i", 0.2956, 0.8622, 0.0365], ["C", "2i", 0.3299, 0.3252, 0.4978], ["C", "2i", 0.36, 0.3378, 0.7496], ["C", "2i", 0.4426, 0.5565, 0.1507], ["C", "2i", 0.4898, 0.644, 0.777], ["O", "2i", 0.4354, 0.3933, 0.0957], ["S", "2i", 0.0248, 0.0706, 0.3263], ["Cl", "2i", 0.0638, 0.5841, 0.2827], ["Cl", "2i", 0.3238, 0.8995, 0.6011]], "relaxed_in": "r²SCAN+rVV10", "starting_structure": "a measured one from the Crystallography Open Database"}, "values": {"mean_charges_e": {"N": -1.14, "H": 0.07, "Pd": 0.6, "C": 0.24, "O": -1.12, "S": 0.14, "Cl": -0.57}, "charges_of_unlike_sites_e": {"N1": -1.29, "N2": -0.99, "H1": 0.11, "H2": 0.1, "H3": 0.09, "H4": 0.07, "H5": 0.07, "H6": 0.07, "H7": 0.12, "H8": 0.11, "H9": 0.08, "H10": 0.06, "H11": 0.04, "H12": 0.08, "H13": 0.07, "H14": 0.05, "H15": 0.03, "H16": 0.05, "C1": 0.55, "C2": 0.48, "C3": -0.03, "C4": -0.01, "C5": -0.12, "C6": 0.25, "C7": -0.03, "C8": 0.28, "C9": 0.26, "C10": 0.48, "C11": 0.5}, "mean_basin_volumes_Å3": {"N": 11.2, "H": 5.9, "Pd": 19.6, "C": 8.8, "O": 13.6, "S": 20.9, "Cl": 31.4}}, "ground_state": {"method": "r²SCAN+rVV10", "program": "our DFT code", "energy_above_hull_meV_per_atom": 242, "magnetic_order": "none"}, "notes_on_the_results": {"notes": ["The remaining notes are on the crystal's structure and ground state.", "Its volume ends 6% smaller than in the measured structure from which it began. The calculation leaves out thermal and zero-point expansion."]}, "run_times": {"this_property": ["Our DFT code, r²SCAN+rVV10 single point with Bader charges (68 atoms, 80 k-points): 72 s on 16 vCPUs (Intel Xeon)."]}}